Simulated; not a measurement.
{"material": "amorphous Si₃N₄", "defect": "Ru in place of Si", "method": "These results are calculated by density functional theory, in the hybrid HSE06 unless a key names another functional. The film is modelled by 6 periodic cells, with no surface, which were chosen from 32 for a low energy, a wide gap and few dangling bonds. First learned NEP potentials quenched them from the melt at about 20 K/ps and a chosen density, with springs against gas molecules, and the learned PET-MAD-S 1.6 annealed those. r²SCAN then aged each by keeping whichever of over 100 local disturbances lowered it, and r²SCAN+rVV10 relaxed it to zero stress. Plain r²SCAN then relaxed its atoms once more. Each site is a random Si atom of a cell. The film only relaxes about the defect, and isn't melted or annealed with it, so an impurity that was there during growth may be bonded otherwise. Our plane-wave PAW DFT code relaxed each charge at fixed volume and spin, first in r²SCAN (500 eV) from distorted starts and from the neighbouring charges' structures, and then in HSE06 (450 eV) from the best of those, at Γ. Spin–orbit coupling and zero-point motion are left out. Charged cells have Kumagai and Oba's correction, and vertical levels that of Gake et al., both in our own code, with the film's dielectric constants from perturbation theory in r²SCAN, at Γ in one to three of its cells.", "known_error": "In our tests, mostly on vacancies, H and main-group guests in oxides and nitrides, a site's thermodynamic level in HSE06 moved by 0.05 eV in VASP at the same structures (root mean square), by 0.2 in a cell four times as large, and by 0.2 with 60% more starts, which moved a mean of six sites by 0.1. Most hardly moved, and a few by 1 eV or more. Those starts moved HSE06's vertical levels by 0.4 eV, and formation energies in both HSE06 and r²SCAN by 0.2, apart from two sites in Si₃N₄. Where we compared them, HSE06's gaps of such cells lay from about 1.5 eV under measured ones (SiO₂ and AlN) to about 1 over (Nb₂O₅), so whether a level near an edge is in a real film's gap isn't settled.", "check_against_measurements": "We found no measured level of an identified defect in an amorphous nitride. In HSE06, eleven vertical levels in amorphous oxides were 0.9 eV from measured absorption, photoemission and detrapping energies (root mean square), which misses our bar of 0.6, though an absorption also has the attraction that these leave out. The error in a change was 1.2 eV, against 2.1 for predicting none. HSE06's thermodynamic levels in two silicate glasses failed against redox potentials in melts: under 80% of pairs were in order, and changes were worse than predicting none. A melt compensates each charge and these cells don't, and the errors follow the defect's charge, by about 1 eV for each unit.", "definitions": "A level is the Fermi level at which two relaxed charges are equal in energy, whatever barrier lies between them. A vertical level keeps the atoms of its first charge, and has no attraction between electron and hole. Each method's edges are its own highest filled and lowest empty levels of the same cell with nothing added. They can be tail states, and they and the film's own traps can lie on the miscoordinated atoms that a fast quench leaves. U is the level at which a charge gains an electron less that at which it loses one. It is given only at sites where every carrier is on or beside the defect, and the spin on the Ru changes in both steps with no bond between anions made or broken, so its mean needn't be the difference of the mean levels. A carrier counts as spread if under about half of it lies in a sphere of 15 atoms' volume. So small a cell can't hold a shallow, hydrogen-like state. A state with no unpaired electron is spin-restricted. Each method has its own state of each charge, which is the lowest that it found, except that one with a spread carrier has to be 0.7 eV lower to count, and one with a carrier trapped elsewhere 0.5 eV. Charges that weren't tried can be lower, as the film itself can trap further carriers. A bond is any contact within 0.45 Å of the covalent radii's sum that no third atom bridges at over 80°. Formation energies have the Fermi level at the method's own valence edge, and exchange atoms with hcp Ru and Si. They leave out what the glass itself gained, where undoing the defect shows a gain. If the Ru held all the change, its formal valence would be the charge plus 4. An atom's spin or share is that in its Voronoi cell.", "charges_tried": ["+2", "+1", "0", "−1", "−2"], "site": "6 of 6", "place_angstrom": [9.79, 2.87, 1.7], "bonds_of_the_Si_that_was_there_in_r2scan": "N at 1.73, N at 1.75, N at 1.75, N at 1.79 Å", "the_host_cells_atoms_by_number_of_bonds_in_r2scan": {"N": {"2": 1, "3": 60, "4": 3}, "Si": {"4": 46, "5": 2}}, "structure_before_relaxing_made_from_the_r2scan_host": {"lattice_angstrom": [[10.866, -0.088, 0.295], [-0.088, 10.494, 0.04], [0.295, 0.04, 10.724]], "positions_angstrom": {"N1": [0.56, 8.47, 8.02], "N2": [6.77, 1.31, 4.65], "N3": [5.46, 4.02, 6.15], "N4": [11.08, 0.32, 6.67], "N5": [6.6, 5.44, 7.87], "N6": [0.58, 2.93, 6.94], "N7": [1.44, 10.17, 0.39], "N8": [7.88, 6.0, 10.3], "N9": [8.5, 2.17, 2.71], "N10": [9.16, 0.1, 4.57], "N11": [7.4, 5.54, 5.11], "N12": [8.8, 4.0, 6.97], "N13": [10.14, 1.67, 0.5], "N14": [2.56, 9.46, 6.2], "N15": [0.53, 8.18, 5.36], "N16": [10.78, 8.97, 2.85], "N17": [2.85, 3.93, 5.92], "N18": [7.27, 5.29, 2.46], "N19": [3.77, 9.6, 8.88], "N20": [6.74, 8.08, 8.52], "N21": [9.9, 2.83, 4.82], "N22": [2.49, 5.02, 10.79], "N23": [3.82, 8.86, 0.98], "N24": [2.73, 0.16, 2.77], "N25": [8.17, 10.1, 2.03], "N26": [4.64, 6.51, 2.17], "N27": [5.17, 9.72, 3.69], "N28": [9.37, 2.07, 8.68], "N29": [5.74, 4.02, 1.01], "N30": [5.74, 1.39, 2.04], "N31": [5.2, 10.49, 7.02], "N32": [3.22, 2.82, 1.86], "N33": [2.08, 2.42, 10.16], "N34": [2.97, 1.57, 7.5], "N35": [4.16, 4.04, 8.75], "N36": [0.48, 3.46, 2.01], "N37": [10.99, 0.88, 2.86], "N38": [0.36, 0.39, 8.91], "N39": [8.87, 3.8, 0.54], "N40": [10.94, 6.4, 10.22], "N41": [3.0, 8.14, 3.52], "N42": [2.31, 6.0, 8.01], "N43": [2.71, 6.46, 5.18], "N44": [4.73, 4.79, 3.91], "N45": [5.19, 7.09, 4.96], "N46": [8.89, 6.88, 6.83], "N47": [2.33, 7.55, 10.11], "N48": [9.02, 7.32, 1.6], "N49": [9.65, 6.61, 4.09], "N50": [7.03, 9.1, 5.88], "N51": [7.68, 1.71, 10.8], "N52": [6.64, 2.66, 8.36], "N53": [9.05, 9.47, 7.54], "N54": [0.88, 6.53, 1.98], "N55": [0.31, 5.39, 5.89], "N56": [9.08, 8.6, 9.98], "N57": [6.46, 8.27, 0.68], "N58": [6.57, 10.36, 9.38], "N59": [4.82, 1.87, 10.21], "N60": [4.96, 6.52, 9.99], "N61": [7.26, 7.85, 3.43], "N62": [4.25, 1.96, 4.33], "N63": [1.7, 2.18, 4.42], "N64": [8.2, 1.24, 6.52], "Si65": [0.89, 9.34, 6.56], "Si66": [2.95, 9.13, 10.43], "Si67": [10.32, 6.74, 5.67], "Si68": [1.88, 3.47, 0.88], "Si69": [6.73, 0.32, 6.06], "Si70": [2.07, 5.41, 6.33], "Si71": [3.76, 9.37, 2.68], "Si72": [5.75, 5.49, 5.22], "Si73": [10.85, 1.45, 8.01], "Si74": [4.27, 3.53, 5.05], "Si75": [6.41, 1.53, 9.67], "Si76": [5.62, 3.99, 7.84], "Si77": [1.17, 6.35, 0.41], "Si78": [3.48, 2.45, 9.13], "Si79": [1.11, 10.22, 2.11], "Si80": [9.62, 10.22, 3.07], "Si81": [3.46, 5.54, 9.41], "Si82": [9.39, 6.96, 10.65], "Si83": [1.24, 7.14, 8.8], "Si84": [5.44, 9.52, 8.44], "Si85": [6.53, 6.42, 9.26], "Si86": [8.01, 6.3, 3.68], "Si87": [8.48, 1.75, 4.43], "Si88": [5.54, 5.07, 2.37], "Si89": [2.92, 1.78, 3.28], "Si90": [7.44, 4.7, 0.83], "Si91": [7.69, 8.43, 1.91], "Si92": [6.12, 8.46, 4.52], "Si93": [4.84, 7.47, 0.77], "Si94": [11.19, 2.34, 3.77], "Si95": [7.95, 5.44, 6.74], "Si96": [9.18, 2.37, 10.31], "Si97": [10.43, 7.3, 2.68], "Si98": [4.79, 2.54, 1.08], "Si99": [10.35, 3.78, 6.24], "Si100": [3.87, 6.66, 3.83], "Si101": [8.17, 2.56, 7.61], "Si102": [7.41, 8.99, 9.97], "Si103": [7.93, 8.29, 7.11], "Si104": [7.45, 1.14, 1.7], "Si105": [10.16, 9.35, 8.9], "Si106": [2.25, 8.09, 5.03], "Si107": [3.48, 10.44, 7.3], "Si108": [5.49, 0.96, 3.66], "Si109": [2.04, 2.47, 6.17], "Si110": [0.99, 1.05, 10.33], "Si111": [9.46, 0.06, 6.2], "Ru112": [9.79, 2.87, 1.7]}}, "gap_in_hse06_ev": 3.91, "gap_in_r2scan_ev": 3.02, "levels": [{"charges": "+2/+1", "above_valence_edge_in_hse06_ev": 0.35, "below_conduction_edge_in_hse06_ev": 3.57, "above_valence_edge_in_r2scan_ev": -0.01}, {"charges": "+1/0", "above_valence_edge_in_hse06_ev": 1.03, "below_conduction_edge_in_hse06_ev": 2.88, "above_valence_edge_in_r2scan_ev": 0.48}, {"charges": "0/−1", "above_valence_edge_in_hse06_ev": 1.94, "below_conduction_edge_in_hse06_ev": 1.97, "above_valence_edge_in_r2scan_ev": 1.51}, {"charges": "−1/−2", "above_valence_edge_in_hse06_ev": 3.13, "below_conduction_edge_in_hse06_ev": 0.78, "above_valence_edge_in_r2scan_ev": 2.44}], "vertical_levels": [{"from_charge": "+2", "to_charge": "+1", "above_valence_edge_in_hse06_ev": 1.09, "below_conduction_edge_in_hse06_ev": 2.83}, {"from_charge": "+1", "to_charge": "+2", "above_valence_edge_in_hse06_ev": -0.34, "below_conduction_edge_in_hse06_ev": 4.25, "notes_on_hse06": ["Here it lies within the valence band."]}, {"from_charge": "+1", "to_charge": "0", "above_valence_edge_in_hse06_ev": 2.31, "below_conduction_edge_in_hse06_ev": 1.6}, {"from_charge": "0", "to_charge": "+1", "above_valence_edge_in_hse06_ev": 0.1, "below_conduction_edge_in_hse06_ev": 3.82}, {"from_charge": "0", "to_charge": "−1", "above_valence_edge_in_hse06_ev": 2.53, "below_conduction_edge_in_hse06_ev": 1.38}, {"from_charge": "−1", "to_charge": "0", "above_valence_edge_in_hse06_ev": 1.34, "below_conduction_edge_in_hse06_ev": 2.58}, {"from_charge": "−1", "to_charge": "−2", "above_valence_edge_in_hse06_ev": 3.91, "below_conduction_edge_in_hse06_ev": 0.0}, {"from_charge": "−2", "to_charge": "−1", "above_valence_edge_in_hse06_ev": 2.18, "below_conduction_edge_in_hse06_ev": 1.73}], "u_by_charge_in_hse06_ev": {"+1": 0.68, "0": 0.91, "−1": 1.19}, "states_in_hse06": [{"charge": "+2", "unpaired_electrons": 0, "carriers": "on or beside the defect", "lowest_of_the_charges_tried_at_fermi_levels": "below 0.35 eV", "formation_energy_in_r2scan_ev": 4.45, "correction_included_in_hse06_ev": 1.09, "bonds_of_the_added_Ru": "N at 1.68, N at 1.85, N at 2.01, N at 2.03, N at 2.16 Å", "other_minima": [{"uncorrected_energy_over_this_in_hse06_ev": 0.42, "unpaired_electrons": 2, "carriers": "some trapped elsewhere in the film"}], "unpaired_electrons_tried_in_either_method": [0, 2], "starts": {"HSE06": 2, "r²SCAN": 18}, "largest_force_ev_per_angstrom": 0.024, "relaxed_positions_of_atoms_that_moved_over_0.15_angstrom": {"N4": [10.92, 0.36, 6.53], "N10": [9.37, 0.22, 4.56], "N21": [9.88, 2.68, 4.99], "N36": [0.61, 3.75, 1.82], "N63": [1.68, 1.87, 4.62], "Si68": [2.03, 3.51, 0.72], "Si94": [10.93, 1.34, 4.66], "Si110": [1.11, 1.04, 10.21], "Si111": [9.24, -0.06, 6.25], "Ru112": [10.09, 2.74, 1.91]}}, {"charge": "+1", "unpaired_electrons": 1, "carriers": "on or beside the defect", "lowest_of_the_charges_tried_at_fermi_levels": "above 0.35 eV and below 1.03 eV", "formation_energy_in_r2scan_ev": 4.44, "correction_included_in_hse06_ev": 0.33, "bonds_of_the_added_Ru": "N at 1.71, N at 1.93, N at 2.02, N at 2.08, N at 2.19 Å", "atoms_with_most_spin": [{"atom": "Ru112", "spin": 0.64}, {"atom": "N36", "spin": 0.15, "from_the_added_atom_angstrom": 1.7, "bonds": "Ru at 1.71, Si at 1.73 Å"}], "other_minima": [{"uncorrected_energy_over_this_in_hse06_ev": 0.89, "unpaired_electrons": 3}], "unpaired_electrons_tried_in_either_method": [1, 3], "starts": {"HSE06": 2, "r²SCAN": 19}, "largest_force_ev_per_angstrom": 0.008, "relaxed_positions_of_atoms_that_moved_over_0.15_angstrom": {"N4": [10.92, 0.37, 6.54], "N9": [8.35, 2.03, 2.79], "N10": [9.35, 0.23, 4.56], "N21": [9.85, 2.69, 5.0], "N36": [0.69, 3.78, 1.74], "N37": [10.96, 1.04, 2.86], "N63": [1.67, 1.89, 4.61], "Si68": [2.06, 3.51, 0.72], "Si80": [9.53, 10.31, 2.94], "Si94": [10.92, 1.36, 4.65], "Si111": [9.25, -0.04, 6.25], "Ru112": [10.09, 2.82, 1.95]}}, {"charge": "0", "unpaired_electrons": 2, "carriers": "on or beside the defect", "lowest_of_the_charges_tried_at_fermi_levels": "above 1.03 eV and below 1.94 eV", "formation_energy_in_r2scan_ev": 4.92, "bonds_of_the_added_Ru": "N at 1.88, N at 1.95, N at 1.96, N at 2.02, N at 2.18 Å", "atoms_with_most_spin": [{"atom": "Ru112", "spin": 1.25}, {"atom": "N36", "spin": 0.21, "from_the_added_atom_angstrom": 2.0, "bonds": "Si at 1.72, Si at 1.80, Ru at 1.96 Å"}, {"atom": "N9", "spin": 0.18, "from_the_added_atom_angstrom": 2.0, "bonds": "Si at 1.72, Si at 1.75, Ru at 1.95 Å"}, {"atom": "N13", "spin": 0.12, "from_the_added_atom_angstrom": 1.9, "bonds": "Si at 1.70, Si at 1.71, Ru at 1.88 Å"}], "other_minima": [{"uncorrected_energy_over_this_in_hse06_ev": 0.03, "unpaired_electrons": 0}, {"uncorrected_energy_over_this_in_hse06_ev": 1.15, "unpaired_electrons": 4}], "unpaired_electrons_tried_in_either_method": [0, 2, 4], "starts": {"HSE06": 3, "r²SCAN": 14}, "largest_force_ev_per_angstrom": 0.006, "relaxed_positions_of_atoms_that_moved_over_0.15_angstrom": {"N9": [8.26, 2.05, 2.79], "N36": [0.79, 3.45, 2.06], "N37": [10.86, 1.0, 2.8], "Ru112": [9.86, 2.72, 1.9]}}, {"charge": "−1", "unpaired_electrons": 1, "carriers": "on or beside the defect", "lowest_of_the_charges_tried_at_fermi_levels": "above 1.94 eV and below 3.13 eV", "formation_energy_in_r2scan_ev": 6.43, "correction_included_in_hse06_ev": 0.08, "bonds_of_the_added_Ru": "N at 1.90, N at 2.01, N at 2.04, N at 2.09, N at 2.15 Å", "atoms_with_most_spin": [{"atom": "Ru112", "spin": 0.66}], "other_minima": [{"uncorrected_energy_over_this_in_hse06_ev": 0.16, "unpaired_electrons": 1}, {"uncorrected_energy_over_this_in_hse06_ev": 0.51, "unpaired_electrons": 3}], "unpaired_electrons_tried_in_either_method": [1, 3, 5], "starts": {"HSE06": 4, "r²SCAN": 18}, "largest_force_ev_per_angstrom": 0.028, "relaxed_positions_of_atoms_that_moved_over_0.15_angstrom": {"N9": [8.19, 2.11, 2.83], "N36": [0.87, 3.43, 2.13], "N37": [10.85, 1.0, 2.79], "Ru112": [9.88, 2.69, 1.9]}}, {"charge": "−2", "unpaired_electrons": 0, "carriers": "on or beside the defect", "lowest_of_the_charges_tried_at_fermi_levels": "above 3.13 eV", "formation_energy_in_r2scan_ev": 8.87, "correction_included_in_hse06_ev": 0.58, "bonds_of_the_added_Ru": "N at 2.02, N at 2.03, N at 2.08, N at 2.09 Å", "other_minima": [{"uncorrected_energy_over_this_in_hse06_ev": 0.47, "unpaired_electrons": 4}, {"uncorrected_energy_over_this_in_hse06_ev": 0.49, "unpaired_electrons": 2}], "unpaired_electrons_tried_in_either_method": [0, 2, 4], "starts": {"HSE06": 4, "r²SCAN": 17}, "largest_force_ev_per_angstrom": 0.017, "relaxed_positions_of_atoms_that_moved_over_0.15_angstrom": {"N8": [7.82, 6.14, 10.29], "N13": [10.25, 1.84, 0.53], "N32": [3.39, 2.79, 1.84], "N36": [0.94, 3.43, 2.15], "N39": [8.65, 3.91, 0.23], "Si68": [2.06, 3.45, 0.89], "Ru112": [9.89, 3.36, 1.82]}}]}